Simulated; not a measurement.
{"formula": "Li3YSc2Te6", "space_group": "C2/m", "property": "electric field gradients and quadrupole couplings", "method": {"name": "r²SCAN+rVV10", "program": "dft", "known_error": "In our tests on 74 crystals, 83 quadrupole couplings of various elements lay typically 10% from the measured ones, and within 25% four times in five, though small ones can be far off."}, "notes": ["The gradients are for atoms at rest. Vzz is the tensor's principal value of largest size. A coupling is the size of eQVzz/h, for the isotope's tabulated quadrupole moment Q (Stone, IAEA, INDC(NDS)-0833, 2021). A site's number counts its element's sites in the structure's order.", "Spin–orbit coupling is left out, which can move the gradients at and beside Te. In our tests it moved some heavy elements' by next to nothing, and Bi's in Bi₂Se₃ by over half.", "The remaining notes are on the crystal's structure and ground state.", "Without spin–orbit coupling, a narrow gap in r²SCAN+rVV10 of a compound of Sb, Te, Hg or Tl can be too wide as well as too narrow.", "With spin–orbit coupling a gap in r²SCAN+rVV10 is usually too narrow, so it needn't be nearer the real one than the gap without."], "caution": "Some of these results are doubtful; see the notes after them.", "structure": {"cell": {"a": 7.286, "b": 12.622, "c": 7.369, "beta": 109.28}, "sites": [["Li", "2a", 0, 0, 0], ["Li", "4g", 0, 0.3362, 0], ["Y", "2d", 0, 0.5, 0.5], ["Sc", "4h", 0, 0.1671, 0.5], ["Te", "4i", 0.2375, 0, 0.7479], ["Te", "8j", 0.2448, 0.1726, 0.2528]], "relaxed_in": "r²SCAN+rVV10", "starting_structure": "a calculated one from the Alexandria database"}, "values": {"sites": {"Li1": {"Vzz_1e21_V_per_m2": -0.029, "asymmetry": 0.28, "isotope": "7Li", "quadrupole_coupling_size_MHz": 0.028, "highest_NQR_line_MHz": 0.014}, "Li2": {"Vzz_1e21_V_per_m2": 0.016, "asymmetry": 0.37, "isotope": "7Li", "quadrupole_coupling_size_MHz": 0.015, "highest_NQR_line_MHz": 0.008}, "Y": {"Vzz_1e21_V_per_m2": -0.28, "asymmetry": 0.94}, "Sc": {"Vzz_1e21_V_per_m2": -0.48, "asymmetry": 0.15, "Vzz_axis": "at 50° to its shortest bond (to Te)", "isotope": "45Sc", "quadrupole_coupling_size_MHz": 2.58, "highest_NQR_line_MHz": 0.552}, "Te1": {"Vzz_1e21_V_per_m2": -3.73, "asymmetry": 0.2}, "Te2": {"Vzz_1e21_V_per_m2": -3.58, "asymmetry": 0.32}}}, "ground_state": {"method": "r²SCAN+rVV10", "program": "dft", "energy_above_hull_meV_per_atom": 15, "magnetic_order": "none"}, "notes_on_the_results": {"notes": ["Where the asymmetry is near 1, Vzz's sign and axis say little."]}, "run_times": {"this_property": ["r²SCAN+rVV10 single point with electric field gradients (12 atoms, 5×5×5 k-mesh): 6 s on 16 vCPUs (Intel Xeon)."]}}